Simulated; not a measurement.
{"formula": "Cu2InAlS4", "space_group": "I-4", "property": "orbital make-up of the electronic states", "method": {"name": "r²SCAN, with Löwdin's projections of the states", "program": "our DFT code", "known_error": "In our tests on 61 crystals, our DFT code and VASP agreed within 0.05 eV on a centre and 1 point on a share nine times in ten, but another choice of orbitals often changes a share by 10 to 60% of itself, and typically moves a centre by 0.1 eV, or by 0.3 for an early metal's d and 0.7 for a metal's p."}, "notes": ["Our DFT code projects the states on free atoms' orbitals, made orthogonal by Löwdin's method, and our own script averages over energy, so counts and shares are approximate.", "A shell's centre is the mean energy of the middle 80% of its filled states, over all its element's atoms, and its marks are the means around their 10% and 90% points. Its count includes its share of the bonds, so a formally empty shell has one too.", "The shares of the highest filled and the lowest empty state are means over any states that are degenerate with them. Those within 0.3 eV can differ, since a flatter band nearby can outweigh that state.", "These states are calculated without spin–orbit coupling, which would split In 5p.", "The remaining notes are on the crystal's structure and ground state.", "r²SCAN puts Cu's and Ag's filled d levels too high, so such a compound's gap is typically 0.6 to 1.1 eV too narrow, and can close."], "caution": "Some of these results are doubtful; see the notes after them.", "values": {"filled_shells": {"Cu 3d": {"electrons_per_atom": 9.8, "centre_eV": -1.55, "lower_mark_eV": -3.7, "upper_mark_eV": -0.5}, "In 5s": {"electrons_per_atom": 1.0, "centre_eV": -7.22, "lower_mark_eV": -14.2, "upper_mark_eV": -3.2}, "In 5p": {"electrons_per_atom": 1.5, "centre_eV": null, "lower_mark_eV": null, "upper_mark_eV": -2.0}, "Al 3p": {"electrons_per_atom": 1.6, "centre_eV": null, "lower_mark_eV": null, "upper_mark_eV": -2.3}, "S 3p": {"electrons_per_atom": 4.8, "centre_eV": -4.1, "lower_mark_eV": -6.3, "upper_mark_eV": -1.3}}, "shares_within_0.3_eV_of_the_valence_band_top_percent": {"Cu 3d": 57, "S 3p": 37, "In 5p": 1, "Al 3p": 1, "the rest": 4}, "shares_within_0.3_eV_of_the_conduction_band_bottom_percent": {"In 5s": 27, "S 3p": 20, "Cu 3d": 2, "In 5p": 1, "the rest": 50}, "shares_of_the_highest_filled_state_percent": {"Cu 3d": 54, "S 3p": 41, "Al 3p": 1, "the rest": 3}, "shares_of_the_lowest_empty_state_percent": {"In 5s": 27, "S 3p": 13, "Cu 3d": 1, "the rest": 59}}, "structure": {"cell": {"a": 5.406, "c": 10.805}, "sites": [["Cu", "2a", 0, 0, 0], ["Cu", "2c", 0, 0.5, 0.25], ["In", "2b", 0, 0, 0.5], ["Al", "2d", 0, 0.5, 0.75], ["S", "8g", 0.2319, 0.2399, 0.8674]], "relaxed_in": "r²SCAN", "starting_structure": "a calculated one from the Materials Project"}, "ground_state": {"method": "r²SCAN", "program": "our DFT code", "energy_above_hull_meV_per_atom": 5, "magnetic_order": "none"}, "notes_on_the_results": {"notes": ["Part of In 5p lies far down, among the s bands, which pull its lower mark down to −14.0 eV, and can pull its centre too, which comes out at −6.63 eV, so neither is given as a value.", "Part of Al 3p lies far down, among the s bands, which pull its lower mark down to −14.0 eV, and can pull its centre too, which comes out at −7.56 eV, so neither is given as a value.", "Energies are from the valence-band top, and states are counted down to −12 eV, or −17 for In 5s, In 5p, Al 3p and S 3p. A shell may have gaps between its marks, so its centre is a mean and needn't be a level. Weight in a distant band can pull a mark far out, and the centre too.", "The rest of the states lies in shells that aren't named, such as most elements' outer s, or in no orbital, as between the atoms. At the conduction-band bottom it is so large that the named shells are a poor description. Most metals' empty p shells aren't projected on, so their neighbours' counts and shares take in part of that weight."]}, "run_times": {"this_property": ["Our DFT code, r²SCAN single point with density of states (8 atoms, 5×5×5 k-mesh, 12×12×12 k-mesh for the density of states): 28 s on 16 vCPUs (Intel Xeon)."]}}